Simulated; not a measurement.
{"formula": "Ir2CrSi", "space_group": "I4/mmm", "property": "band gap", "method": {"name": "HSE06, without phonons or spin–orbit coupling", "program": "dft", "known_error": "In our tests HSE06 closed several narrow gaps, of up to 0.3 eV, and an optical one of 0.75 eV. A zero can also be false where the real crystal has a lower symmetry."}, "notes": ["The remaining notes are on the crystal's structure and ground state.", "r²SCAN puts the magnetic metals Cr, Fe and Co too low in energy beside many of their compounds, so one that has been made can seem unstable, most of all where that element is among its competing phases.", "r²SCAN can give a metal moments that are too large, or that the real one lacks, and can choose the wrong order."], "values": {"band_gap_eV": 0.0}, "structure": {"cell": {"a": 3.903, "c": 6.971}, "sites": [["Ir", "4d", 0, 0.5, 0.25], ["Cr", "2a", 0, 0, 0], ["Si", "2b", 0, 0, 0.5]], "relaxed_in": "r²SCAN", "starting_structure": "a calculated one from the Alexandria database"}, "ground_state": {"method": "r²SCAN", "program": "dft", "energy_above_hull_meV_per_atom": 47, "band_gap_eV": 0.0, "band_gap_with_spin_orbit_eV": 0.0, "magnetic_order": "antiferromagnetic"}, "notes_on_the_results": {"notes": ["The valence and conduction bands overlap, by at least 0.34 eV."]}, "run_times": {"this_property": ["HSE06 single point with band energies (8 atoms, 128 k-points, bands at 9 k-points, spin-polarised): 27 s on 16 vCPUs (AMD EPYC).", "HSE06 single point (8 atoms, 128 k-points, spin-polarised): 17 s on 16 vCPUs (AMD EPYC).", "Together these used 12 vCPU-minutes."]}}